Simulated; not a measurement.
{"formula": "LiCu2Ge", "space_group": "Fm-3m", "property": "relaxed structure and formation energy", "method": {"name": "r²SCAN", "program": "dft", "known_error": "On alloys and other crystals with few anions or none in our tests, it missed measured formation enthalpies by 0.05 eV per atom and volumes by 1.5% on average. Its competing phases and elements may have used one too. Put on one zero, their energies agreed within 0.13 meV per atom in nine of ten, but about one magnetic run in fifty ended in another state."}, "notes": ["A learned potential took the relaxation's first steps, and DFT finished it. No distortion of lower symmetry was looked for, except any that an order of spins or orbitals brings, so the crystal may be unstable against one.", "The hull is built from a list of measured and predicted phases of these elements, in the same method. Most of those were relaxed by a learned potential and then loosely by DFT, which in a few left the potential's cell as it was.", "In our tests the cohesive energies of 22 transition metals missed by 0.4 eV per atom on average, and a compound carries its elements' errors in proportion.", "The states at the Fermi level are averaged over about 0.1 eV.", "The formation energy is relative to bcc Li, fcc Cu and diamond Ge."], "caution": "Some of these results are doubtful; see the notes after them.", "values": {"formation_energy_eV_per_atom": -0.165, "energy_above_hull_meV_per_atom": 16, "cohesive_energy_eV_per_atom": 3.48, "band_gap_eV": 0.0, "states_at_fermi_level_per_eV_per_atom": 0.23, "unenhanced_sommerfeld_coefficient_mJ_per_K2_per_mol_of_atoms": 0.53, "density_g_per_cm3": 6.91, "volume_Å3_per_atom": 12.41, "magnetic_order": "none", "dimensions_of_bonding": 3, "is_polar": false, "nearest_neighbours_Å": {"Cu–Ge": 2.53, "Li–Cu": 2.53}, "neighbours": {"Li": "8 Cu at 2.53 Å and 6 Ge at 2.92 Å", "Cu": "4 Ge at 2.53 Å, 4 Li at 2.53 Å and 6 Cu at 2.92 Å", "Ge": "8 Cu at 2.53 Å and 6 Li at 2.92 Å"}, "lowest_mixture_of_other_formulas": [{"formula": "Li2CuGe2", "space_group": "I4_1/amd", "share_of_atoms": 0.625, "formation_energy_eV_per_atom": -0.289, "structure_is_by_analogy": true}, {"formula": "Cu", "share_of_atoms": 0.375}], "energy_above_that_mixture_meV_per_atom": 16}, "measured": ["Measured at an unlisted temperature: a = 5.892 Å (Schuster et al., Zeitschrift für anorganische und allgemeine Chemie 370, 160, 1969; COD 1528041). The relaxed volume is 2.9% smaller.", "Measured: volume 12.78 Å³/atom (diffraction)."], "structure": {"cell": {"a": 5.834}, "sites": [["Li", "4a", 0, 0, 0], ["Cu", "8c", 0.25, 0.25, 0.25], ["Ge", "4b", 0.5, 0.5, 0.5]], "relaxed_in": "r²SCAN", "before_relaxation": {"source": "a measured one from the Crystallography Open Database", "space_group": "Fm-3m", "cell": {"a": 5.892}, "sites": [["Li", "4a", 0, 0, 0], ["Cu", "8c", 0.25, 0.25, 0.25], ["Ge", "4b", 0.5, 0.5, 0.5]]}}, "notes_on_the_results": {"notes": ["Learned potentials relaxed some other structures of this formula and put them higher, and DFT didn't calculate them, so one may still be lower. The nearest is in space group P6_3/mmc, and is estimated to lie about 20 meV per atom higher.", "The relaxed crystal is itself among the listed phases, one from the Materials Project, and the Materials Project or the COD lists a sample in its space group.", "No lower state came from starting with parallel spins."]}, "run_times": {"relaxation_and_ground_state": ["r²SCAN single point, 4 runs (4 atoms): from 3 s (9×9×9 k-mesh, spin-polarised, light settings) to 7 s (6×6×6 k-mesh, spin-polarised) on 4 vCPUs, summing to 22 s.", "r²SCAN relaxation, 2 runs (4 atoms): 4 s (9×9×9 k-mesh, 4 steps) and 21 s (16×16×16 k-mesh, 5 steps) on 4 vCPUs (Intel Xeon).", "r²SCAN single point with band energies (4 atoms, 1,024 k-points, bands at 145 k-points): 4 s on 4 vCPUs (AMD EPYC).", "Together these used 3.4 vCPU-minutes."]}}